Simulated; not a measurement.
{"formula": "Sr5SnS6", "space_group": "C2/m", "property": "refractive index and optical absorption", "method": {"name": "r²SCAN+rVV10 by independent particles, moved to HSE06's gap, without excitons, local fields, phonons or spin–orbit coupling", "program": "dft", "known_error": "In our tests on 54 crystals with direct gaps over 1.2 eV, it missed the refractive index measured below the gap by 3% on average, while Abbe numbers were about a quarter too high, and absorption near the edge was often only half the measured."}, "notes": ["The onsets share the error of HSE06's gap. In our tests on 150 semiconductors to which it gave 1 to 4 eV, HSE06 missed the measured gap by 0.3 eV on average, and was up to about 1 eV too narrow in ionic ones.", "Coordinates of k are in the reciprocal axes of the conventional cell.", "The remaining notes are on the crystal's structure and ground state.", "The gap in r²SCAN+rVV10 is typically 20 to 30% too narrow, by our tests."], "structure": {"cell": {"a": 7.336, "b": 12.705, "c": 7.334, "beta": 109.46}, "sites": [["Sr", "2a", 0, 0, 0], ["Sr", "4g", 0, 0.3346, 0], ["Sr", "4h", 0, 0.1669, 0.5], ["Sn", "2d", 0, 0.5, 0.5], ["S", "4i", 0.2512, 0, 0.7485], ["S", "8j", 0.2488, 0.3342, 0.7492]], "relaxed_in": "r²SCAN+rVV10", "starting_structure": "a calculated one from the Alexandria database"}, "values": {"refractive_index_at_long_wavelengths": 2.29, "electronic_permittivity": 5.23, "refractive_index_at_589_nm": 2.42, "birefringence_at_long_wavelengths": 0.003, "birefringence_at_589_nm": 0.005, "abbe_number": 13, "onset_of_direct_absorption_at_1_per_μm_eV": 3.45, "onset_above_band_gap_eV": 0.67, "onset_of_direct_absorption_at_10_per_μm_eV": 3.84, "direct_absorption_at_589_nm_per_μm": 0, "efficiency_of_an_ideal_solar_cell_0.5_μm_thick_by_direct_absorption_percent": 1.8}, "ground_state": {"method": "r²SCAN+rVV10", "program": "dft", "energy_above_hull_meV_per_atom": 31, "magnetic_order": "none"}, "notes_on_the_results": {"notes": ["Every transition is moved up by 0.51 eV, which makes the least direct gap 3.07 eV, as in HSE06. The band gap in HSE06 is 2.79 eV, and without phonons nothing is absorbed between the two.", "The transition across r²SCAN+rVV10's least direct gap, at the zone-boundary point k = (0, 1, 0), is forbidden or nearly so: its Kane energy 2|p|²/m is under 0.01 eV. The first transition at that point whose mean Kane energy is 1 eV or more lies 1.15 eV higher.", "Direct absorption that is under 1 per μm, but can still matter in a thick piece, begins at the least direct gap of 3.07 eV.", "Some polarisation reaches 1 per μm at 3.36 eV, and at 3.70 eV all of them do, a spread of 0.34 eV. The first polarisation lies at 8° from a and the last along b, 90° apart.", "Up to 10 eV, the mean ε₂, smoothed, has peaks of 5.7 at 4.5 eV, 11 at 5.5 eV and 5.2 at 8.5 eV.", "Sunlight (AM1.5G) offers 3.2 mA/cm² above the band gap of 2.79 eV, of which a film 500 nm thick on a mirror, with no reflection at its front, absorbs 0.8 by direct transitions. With only the radiative loss of a perfect absorber with that gap, a film's efficiency would be 1.8%."]}, "run_times": {"this_property": ["HSE06 single point with band energies (12 atoms, 3×3×3 k-mesh, bands at 7 k-points): 22 s on 16 vCPUs (AMD EPYC).", "r²SCAN+rVV10 single point with independent-particle optics, 2 runs (12 atoms, 60 k-points): 25 s (1 k-point for the optics, 51 empty bands) and 11 min (84 empty bands) on 4 vCPUs (AMD EPYC).", "Together these used 51 vCPU-minutes."]}}